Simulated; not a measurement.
{"step": "Al(N(CH3)2)Cl2* → AlCl2* + N(CH3)2*", "face": "RuAl(110)", "about": "Part of a network of reactions for the thermal atomic layer deposition of RuAl on itself. The slab was cut from the crystal at rev-vdW-DF2's lattice (a = 2.993 Å), and is 6.3 Å thick, with its lowest 50% of atoms held and Al and Ru outermost. In rev-vdW-DF2 its surface energy is 42% above that of the lowest face that was tried, (100), at chemical potentials midway between those of the film's equilibria with its two neighbouring solids. In rev-vdW-DF2's tests of this slab with Cl, CO and an adatom, a finer k-mesh than the energies' moved an energy of adsorption by up to 0.007 eV (0.4%), a wider cell (where the site was the same) by 0.01 eV (0.6%), and more held layers by 0.05 eV (2.7%), where the percentages are of those energies' mean size. The clean slab has no moment in rev-vdW-DF2, but r²SCAN+rVV10 has a magnetic state that is 1 meV an atom lower, which isn't used.", "method": "Plane-wave PAW DFT in our DFT code. rev-vdW-DF2 made the structures and vibrations, from starts that learned potentials proposed, and r²SCAN+rVV10, optB88-vdW and RPBE are single points on those structures. optB88-vdW is close kin to rev-vdW-DF2, so their agreement shows little, and RPBE has no dispersion, so it binds large fragments too weakly. A star marks what is adsorbed. Each fragment is alone in its cell on a clean face, where a film that grows is crowded and rough. Energies are electronic, with no zero-point energy unless they say so. The slab is Al32Ru32, with its lowest 32 atoms held, in a cell of 1.01 nm² by 22.5 Å, with a dipole correction. Its k-mesh is 2×2 shifted for structures and 3×3 for energies, which are extrapolated from a Gaussian smearing of 0.2 eV. Each energy had a search for lower electronic states. rev-vdW-DF2's also tested for a magnet, and the other methods have spin only where it found one. Wavenumbers are with the slab held still, so by the reduced mass the stretch of a bond to one of its atoms is too low, by up to about half where that atom is much the lighter. Reactants and products are each at their lowest found, and apart, from runs that aren't among those timed here. Free molecules and solids were relaxed in rev-vdW-DF2 too, in cells and meshes of their own, and each method has one cutoff for them and the slab. Atoms count as bonded within 1.22 times the sum of their covalent radii plus 0.1 Å, and hollows of different stacking aren't told apart.", "search": "The learned potential PET-MAD began 18 scans and 40 guesses with the bonds half made, and refined the lowest, which it also tried at 24 other places. Another learned potential climbed from 32 copies of the lowest tops. DFT tried 4 of the lowest paths, and a lower one may exist. Moves between sites and conformers are taken to be faster than the step. One calculator jumped between all these structures, which is the likely cause of any warning on its trajectory's energy.", "known_errors": ["Against 15 barriers of small molecules on Ru, Rh, Ir and NiAl, derived from measurements (three are those of functionals that match molecular beams, one of them RPBE), the mean absolute error was 0.41 eV (46% of the mean size) in rev-vdW-DF2, 0.50 (55%) in r²SCAN+rVV10, 0.35 (39%) in optB88-vdW and 0.16 (18%) in RPBE. On average rev-vdW-DF2 put the 7 from the gas 0.56 eV (77%) too low, the 5 splittings on the surface 0.29 eV (31%) too low and the 3 recombinations 0.28 eV (22%) too high. In rev-vdW-DF2, 29 differences between them of over 0.2 eV (0.87 on average) were 58% off, and 86% had the right sign. So rev-vdW-DF2 missed our pass mark (0.2 eV and 25%, with differences under 50% off and 85% right in sign). RPBE met it. Trends between faces are barely tested. No measured case had a halogen, a precursor or a large ligand, or was on Mo or a silicide.", "In all 26 whole reactions that were checked against tabulated enthalpies (of metal halides, carbonyls and RuO₄), all four methods put the way from the gaseous precursor to the film too far uphill, by a mean 1.6 to 1.9 eV a molecule (47% to 57% of the mean size). Their spread doesn't show this error, and how it's shared among the steps is unknown.", "A random 162 steps were searched again on PET-MAD alone, about three times as hard and from another seed. In rev-vdW-DF2 its top was over 0.1 eV lower (about 14% of a typical barrier) in 24, and that much higher in 11. Only 10 of the lower ones were converged saddles that lead to the products, and those were at most 0.5 eV lower.", "As a test of the program alone, VASP made r²SCAN+rVV10 single points on the same structures for 1099 steps of smaller fragments without spin. Its barriers differed from our DFT code's by a mean 0.004 eV (0.6% of their mean size), and by at most 0.03."], "outcome": "The top is a saddle that was converged on DFT's forces, with a negative curvature along its mode. DFT relaxations from its two sides gave the structures before and after it. Those could stop at 0.05 eV/Å, so either may be a shelf and no true minimum.", "top_above_the_reactants_eV": {"rev-vdW-DF2": 0.58, "r²SCAN+rVV10": 0.6, "optB88-vdW": 0.59, "RPBE": 0.62, "range": "0.04 eV, 7% of their mean size (0.02 eV without RPBE)"}, "top_above_the_free_molecule_eV": {"rev-vdW-DF2": -2.08, "r²SCAN+rVV10": -2.4, "optB88-vdW": -2.01, "RPBE": -0.47, "range": "1.93 eV, 111% of their mean size (0.39 eV without RPBE)", "signs": "agree"}, "reaction_energy_eV": {"rev-vdW-DF2": 0.57, "r²SCAN+rVV10": 0.65, "optB88-vdW": 0.58, "RPBE": 0.44, "range": "0.21 eV, 38% of their mean size (0.08 eV without RPBE)", "signs": "agree"}, "rates": {"about": "By transition-state theory, at kT/h over the highest in free energy of the top and the two sides, with no tunnelling, diffusion or count of equivalent paths. Where two fragments meet, a constant is per site, and is to be multiplied by both coverages. The adsorbate's atoms vibrate harmonically on a rigid slab, with imaginary modes and those under 50 cm⁻¹ raised to that, which understates the entropy of what is loosely bound.", "°C": [200, 300, 400], "forward": {"rev-vdW-DF2_zero_point_change_to_the_top_eV": 0.06, "rev-vdW-DF2_prefactor_over_the_top_at_300_°C_per_s": "5.4e+12", "log10_rate_constant_per_s": {"rev-vdW-DF2": [5.9, 7.1, 8.0], "r²SCAN+rVV10": [5.7, 7.0, 7.8], "optB88-vdW": [5.8, 7.0, 7.9], "RPBE": [5.4, 6.7, 7.6], "range": [0.5, 0.4, 0.4], "range_without_RPBE": [0.2, 0.1, 0.2]}}, "backward": {"rev-vdW-DF2_zero_point_change_to_the_top_eV": 0.01, "rev-vdW-DF2_prefactor_over_the_top_at_300_°C_per_s": "6.7e+11", "log10_rate_constant_per_s": {"rev-vdW-DF2": [11.7, 11.7, 11.7], "r²SCAN+rVV10": [12.4, 12.3, 12.2], "optB88-vdW": [11.7, 11.7, 11.7], "RPBE": [9.8, 10.2, 10.4], "range": [2.6, 2.1, 1.8], "range_without_RPBE": [0.7, 0.6, 0.5]}}, "from_the_gas": {"about": "Of an ideal gas that is trapped at every collision, and then either leaves or takes this step, on 15 sites a nm².", "collisions_per_site_and_s_at_10_Pa": [6800.0, 6200.0, 5700.0], "log10_chance_per_collision": {"rev-vdW-DF2": [0.0, 0.0, 0.0], "r²SCAN+rVV10": [0.0, 0.0, 0.0], "optB88-vdW": [0.0, 0.0, 0.0], "RPBE": [-1.1, -1.9, -2.4], "range": [1.1, 1.9, 2.4], "range_without_RPBE": [0.0, 0.0, 0.0]}}}, "in_rev-vdW-DF2": {"apart": {"Al(N(CH3)2)Cl2*": "Al to 1 Al and 2 Ru; Cl to 1 Ru (×2)", "AlCl2*": "Al to 2 Al and 2 Ru; Cl to 1 Ru", "N(CH3)2*": "H to 1 Ru; N to 1 Al and 1 Ru"}, "along_the_path": {"before": {"eV_against_the_top_on_the_structures_mesh": -0.31, "parting_Al1–N6_Å": 1.92, "bonded": "Al to 1 Al and 2 Ru; N to 1 Al; Cl to 1 Ru"}, "top": {"eV_against_the_top_on_the_structures_mesh": 0.0, "parting_Al1–N6_Å": 2.38, "bonded": "Al to 1 Al and 2 Ru; H to 1 Ru; N to 1 Al and 1 Ru; Cl to 1 Ru"}, "after": {"eV_against_the_top_on_the_structures_mesh": -0.16, "parting_Al1–N6_Å": 3.31, "bonded": "Al to 2 Al and 2 Ru; H to 1 Ru; N to 1 Al and 1 Ru; Cl to 1 Ru"}}, "at_the_top": {"bonds_to_the_slab_Å": {"Al1–Ru(s)": [2.49, 2.81], "Al1–Al(s)": [2.6], "H3–Ru(s)": [1.95], "N6–Al(s)": [2.13], "N6–Ru(s)": [2.46], "Cl12–Ru(s)": [2.53]}, "own_bonds_Å": {"C2–H3": 1.14, "Al1–N6": 2.38, "C2–N6": 1.48, "N6–C7": 1.49, "Al1–Cl11": 2.14, "Al1–Cl12": 2.25}, "bader_charge_e": -0.15, "bader_charges_e": {"Al1": 2.02, "C2": 0.26, "N6": -1.29, "C7": 0.28, "Cl11": -0.8, "Cl12": -0.71}, "work_function_eV": {"clean": 4.91, "with_it": 4.98}, "d_band_centre_of_the_bonded_atoms_when_clean_eV": -0.83, "largest_move_of_a_slab_atom_Å": 0.15, "wavenumbers_cm-1": "101i 49 67 76 94 127 168 181 197 208 254 258 296 347 378 429 487 497 850 982 1044 1072 1107 1158 1304 1387 1406 1411 1438 1492 2467 2892 2903 2945 2990 3024", "structure_Å": "Al1 0.00 0.00 2.08; C2 -2.30 2.12 2.44; H3 -1.71 2.86 1.80; H4 -3.33 2.47 2.60; H5 -1.75 2.19 3.40; N6 -2.26 0.74 1.91; C7 -2.97 -0.12 2.90; H8 -2.95 -1.17 2.59; H9 -4.02 0.20 2.99; H10 -2.48 -0.03 3.89; Cl11 0.53 0.90 3.95; Cl12 -0.43 -2.15 2.58; Al(s) -1.39 0.61 -0.03; Ru(s) -0.55 -1.89 0.07; Ru(s) 1.22 0.72 0.03; Ru(s) -2.33 3.13 -0.03; Ru(s) -3.91 0.69 0.08"}}, "notes": ["No barrier was sought between the gas and its adsorbed state.", "In r²SCAN+rVV10 the top lies below the reactants or the products, so the barrier is only the rise to the higher of those."], "run_times": ["a search for a fragment's poses with the learned potential PET-MAD (76 atoms): 561 s on 16 vCPUs (AMD EPYC).", "a search for a step's saddles with the learned potential PET-MAD (76 atoms): 549 s on 16 vCPUs (Intel Xeon).", "rev-vdW-DF2 search for a saddle and its ends in our DFT code, with the learned potential PET-MAD choosing the steps, 2 runs (76 atoms): 275 to 540 s each on 16 vCPUs (AMD EPYC).", "rev-vdW-DF2 relaxation of a slab in our DFT code (64 atoms): 22 s on 16 vCPUs (AMD EPYC).", "rev-vdW-DF2 single point on a slab in our DFT code, with a search for lower electronic states, 3 runs (64 to 76 atoms): 40 to 566 s each on 16 vCPUs (Intel Xeon).", "r²SCAN+rVV10 single point on a slab in our DFT code, with a search for lower electronic states, 2 runs (64 to 76 atoms): 60 to 143 s each on 16 vCPUs (AMD EPYC, Intel Xeon).", "optB88-vdW single point on a slab in our DFT code, with a search for lower electronic states, 2 runs (64 to 76 atoms): 51 to 61 s each on 16 vCPUs (Intel Xeon).", "RPBE single point on a slab in our DFT code, with a search for lower electronic states, 2 runs (64 to 76 atoms): 22 to 42 s each on 16 vCPUs (Intel Xeon).", "searches for saddles and their ends with a learned potential, and not DFT (76 atoms): 14 s on one shared H100.", "rev-vdW-DF2 force constants of an adsorbate by finite differences in our DFT code, 2 runs (76 atoms): 353 to 505 s each on 16 vCPUs (AMD EPYC, Intel Xeon)."]}